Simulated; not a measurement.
{"formula": "K2SrThSe4", "space_group": "P2/m", "property": "electric field gradients and quadrupole couplings", "method": {"name": "r²SCAN+rVV10", "program": "dft", "known_error": "In our tests on 74 crystals, 83 quadrupole couplings of various elements lay typically 10% from the measured ones, and within 25% four times in five, though small ones can be far off."}, "notes": ["The gradients are for atoms at rest. Vzz is the tensor's principal value of largest size. A coupling is the size of eQVzz/h, for the isotope's tabulated quadrupole moment Q (Stone, IAEA, INDC(NDS)-0833, 2021). A site's number counts its element's sites in the structure's order.", "Spin–orbit coupling is left out, which can move the gradients at and beside Th. In our tests it moved some heavy elements' by next to nothing, and Bi's in Bi₂Se₃ by over half.", "We haven't compared a gradient at Th with measurement, so the known error doesn't cover it.", "The remaining notes are on the crystal's structure and ground state.", "The gap in r²SCAN+rVV10 is typically 20 to 30% too narrow, by our tests."], "caution": "Some of these results are doubtful; see the notes after them.", "values": {"sites": {"K1": {"Vzz_1e21_V_per_m2": -0.7, "asymmetry": 0.88, "Vzz_axis": "at 51° to its shortest bond (to Se)", "isotope": "39K", "quadrupole_coupling_size_MHz": 1.02, "highest_NQR_line_MHz": 0.571}, "K2": {"Vzz_1e21_V_per_m2": -1.19, "asymmetry": 0.58, "Vzz_axis": "at 48° to its shortest bond (to Se)", "isotope": "39K", "quadrupole_coupling_size_MHz": 1.73, "highest_NQR_line_MHz": 0.911}, "Sr": {"Vzz_1e21_V_per_m2": 2.75, "asymmetry": 0.35, "isotope": "87Sr", "quadrupole_coupling_size_MHz": 20.3, "highest_NQR_line_MHz": 3.35}, "Th": {"Vzz_1e21_V_per_m2": 16.2, "asymmetry": 1.0, "isotope": "229Th", "quadrupole_coupling_size_MHz": 1222, "highest_NQR_line_MHz": 323}, "Se1": {"Vzz_1e21_V_per_m2": -1.38, "asymmetry": 0.59}, "Se2": {"Vzz_1e21_V_per_m2": -3.88, "asymmetry": 0.21}}}, "structure": {"cell": {"a": 7.622, "b": 4.398, "c": 7.946, "beta": 108.4}, "sites": [["K", "1a", 0, 0, 0], ["K", "1e", 0.5, 0.5, 0], ["Sr", "1f", 0, 0.5, 0.5], ["Th", "1g", 0.5, 0, 0.5], ["Se", "2m", 0.2583, 0, 0.7158], ["Se", "2n", 0.2768, 0.5, 0.2862]], "relaxed_in": "r²SCAN+rVV10", "starting_structure": "a calculated one from the Alexandria database"}, "ground_state": {"method": "r²SCAN+rVV10", "program": "dft", "energy_above_hull_meV_per_atom": 10, "magnetic_order": "none"}, "notes_on_the_results": {"notes": ["Where the asymmetry is near 1, Vzz's sign and axis say little."]}, "run_times": {"this_property": ["r²SCAN+rVV10 single point with electric field gradients (8 atoms, 144 k-points): 30 s on 4 vCPUs (Intel Xeon)."]}}